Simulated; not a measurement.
{"formula": "LiAgMoCl6", "space_group": "P-31c", "property": "effective masses", "method": {"name": "r²SCAN+U without spin–orbit coupling or phonons, as the bare bands' conductivity masses, averaged over each edge's carriers at 300 K", "program": "The DFT code and BoltzTraP2 26.3.1"}, "notes": ["A carrier's mass is the harmonic mean over directions.", "The distance to the next band is the least at one k-point, among the states within 0.1 eV of the edge.", "A density-of-states mass is that of one band with both spins which would hold as many carriers.", "Spin–orbit coupling splits a degenerate valence top, and can make the holes' density-of-states mass lighter.", "The moments are held in their order, which a real crystal may have lost at 300 K. Another order, even of nearly the same energy, can halve or double a heavy mass.", "These masses can depend strongly on the U, and with the same U two codes differed by a quarter in one of our tests. Real carriers in such a crystal may hop as small polarons, which are left out.", "The remaining notes are on the crystal's structure and ground state.", "The gap in r²SCAN+U may be too narrow, but a U on Mo or W can also open a gap in a crystal that is really a metal.", "r²SCAN+U can choose the wrong magnetic order, or give one to a crystal that really has none."], "caution": "Some of these results are doubtful; see the notes after them.", "structure": {"cell": {"a": 6.348, "c": 11.783}, "sites": [["Li", "2c", "1/3", "2/3", 0.25], ["Ag", "2b", 0, 0, 0], ["Mo", "2d", "2/3", "1/3", 0.25], ["Cl", "12i", 0.017, 0.3628, 0.6329]], "relaxed_in": "r²SCAN+U (U = 2.7 eV on Mo)", "starting_structure": "a calculated one from the Alexandria database"}, "values": {"electron_mass_mₑ": 3.1, "electron_masses_by_direction_mₑ": {"in the ab plane": 3.6, "along c": 2.5}, "electron_density_of_states_mass_mₑ": 1.8, "effective_density_of_conduction_states_at_300_K_per_cm3": 6e+19, "conduction_bottom_at": "Γ", "distance_to_the_next_conduction_band_of_its_spin_eV": 0.0, "distance_to_the_conduction_bottom_of_the_other_spin_eV": 1.34, "hole_mass_mₑ": 2.1, "hole_masses_by_direction_mₑ": {"in the ab plane": 3.2, "along c": 1.3}, "hole_density_of_states_mass_mₑ": 3.0, "effective_density_of_valence_states_at_300_K_per_cm3": 1.3e+20, "valence_top_at": "Γ", "distance_to_the_next_valence_band_of_its_spin_eV": 0.0, "distance_to_the_valence_top_of_the_other_spin_eV": 0.25}, "ground_state": {"method": "r²SCAN+U", "program": "dft", "energy_above_hull_meV_per_atom": 21, "magnetic_order": "ferromagnetic", "kind_of_order_is_decided_in_this_method": false}, "notes_on_the_results": {"notes": ["Two bands of one spin meet at the valence top, to within 5 meV.", "The gap of these bands, 0.50 eV, is well under HSE06's, 1.16, so their edges may be other states than the real ones, or have other shapes.", "The remaining notes are on the crystal's structure and ground state.", "The magnetic order is undecided, since the lowest states are too close to rank with confidence.", "The gap depends on the order: in r²SCAN+U and on the same k-points, another state, with opposed spins and no net moment, has a gap that is 0.22 eV wider."], "on_the_method": {"known_error": "We have no test on magnets or on bands as narrow as its electrons', whose masses depend strongly on the functional and the U, and whose real carriers often hop as small polarons."}}, "run_times": {"this_property": ["r²SCAN+U single point with band energies, 6 runs (18 atoms, 144 k-points, spin-polarised): from 21 s (bands at 232 k-points) to 2.0 min (bands at 320 k-points) on 16 vCPUs, summing to 4.3 min.", "BoltzTraP2, band interpolation and Boltzmann transport (18 atoms, 8 bands, 434 irreducible k-points): 21 s on 4 vCPUs (Intel Xeon).", "Together these used 71 vCPU-minutes."]}}